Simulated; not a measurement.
{"formula": "Cs4Rb2Zn2O5", "space_group": "C2/m", "property": "spin–orbit splittings at the band edges", "method": {"name": "r²SCAN with spin–orbit coupling", "program": "dft", "known_error": "In our tests on 11 semiconductors with no atom heavier than tellurium, r²SCAN's split-off energies were typically 5% under the measured ones (in Carrier and Wei, arXiv:cond-mat/0403409), while its gaps are usually too narrow, and its spin splittings have had only one test against measurement (Sakano et al., arXiv:1205.3005)."}, "notes": ["The bands, and so the gap, were made self-consistent with spin–orbit coupling, with no atom moved.", "The crystal has an inversion, which with time reversal keeps every level twofold, so no band's spins are split.", "Coordinates of k are in the reciprocal axes of the conventional cell.", "The remaining notes are on the crystal's structure and ground state.", "The gap of an oxide of Zn, Cd, In or tetravalent Sn in r²SCAN is often half the real one."], "structure": {"cell": {"a": 7.207, "b": 12.314, "c": 7.107, "beta": 92.86}, "sites": [["Cs", "4g", 0, 0.2367, 0], ["Cs", "4i", 0.3389, 0, 0.6867], ["Rb", "4h", 0, 0.2228, 0.5], ["Zn", "4i", 0.1954, 0, 0.1952], ["O", "2a", 0, 0, 0], ["O", "8j", 0.2089, 0.3675, 0.7124]], "relaxed_in": "r²SCAN", "starting_structure": "a calculated one from the Open Quantum Materials Database"}, "values": {"r²SCAN_gap_without_the_coupling_eV": 2.13, "r²SCAN_gap_with_the_coupling_eV": 2.13, "valence_top_at": "zone-boundary point k = (0, 1, 0)", "conduction_bottom_at": "Γ", "valence_spin_splitting_meV": 0, "valence_spin_splitting_coefficient_α_eV_Å": 0, "conduction_spin_splitting_meV": 0, "conduction_spin_splitting_coefficient_α_eV_Å": 0}, "ground_state": {"method": "r²SCAN", "program": "dft", "energy_above_hull_meV_per_atom": 6, "magnetic_order": "none"}, "notes_on_the_results": {"notes": ["Without the coupling, the valence edge at the zone-boundary point k = (0, 1, 0) has three levels within 243 meV. With it, the second pair of levels there lies 238 meV lower than the first, and the third 243 meV lower. The closest fit to one threefold level has a split-off energy of 4.0 meV. That doesn't count as a value, since unrelated levels can fit so small an energy by chance.", "Without the coupling, the conduction edge isn't a threefold level that lies clear of the other bands, so it gets no split-off energy.", "The remaining notes are on the crystal's structure and ground state.", "The crystal's relaxation began in space group Cm with 13 atoms in the primitive cell, and ended within 0.03 Å of the higher symmetry of space group C2/m."]}, "run_times": {"this_property": ["r²SCAN+SOC single point with band energies (13 atoms, 32 k-points, with a search for the band edges over many further k-points): 13 s on 16 vCPUs (AMD EPYC)."]}}